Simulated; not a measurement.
{"formula": "K3Bi2CrSe6", "space_group": "C2/m", "property": "magnetic ground state among collinear orders", "method": {"name": "r²SCAN+rVV10", "program": "dft", "known_error": "On insulators without a U in our tests, it told rightly whether a magnet has a net moment or is an antiferromagnet in 124 of 135, missed measured ordered moments by 0.4 μB on average, and gave an order to 9 of 22 that really have none. Its competing phases and elements may have used any of our builds. Put on one zero, their energies agreed within 0.13 meV per atom in nine of ten, but about one magnetic run in fifty ended in another state."}, "notes": ["The moments are spins alone, and a site's is that within a sphere whose radius is about 0.4 of its atom's shortest bond.", "A label such as Se1 counts that element's sites, in the structure's order.", "The values with spin–orbit coupling rest on a further run, with no atom moved and the spins started along c. All the others leave it out.", "Without spin–orbit coupling, the gap in r²SCAN+rVV10 of a compound of Pb, Bi or Po can be far wider than the real one, as it is in PbTe and Bi₂Te₃.", "With spin–orbit coupling a gap in r²SCAN+rVV10 is usually too narrow, so it needn't be nearer the real one than the gap without.", "The nearest spins form triangles, whose three spins can't all be opposed. So a non-collinear order, which this search leaves out, may be lower."], "caution": "Some of these results are doubtful; see the notes after them.", "structure": {"cell": {"a": 7.151, "b": 12.386, "c": 7.897, "beta": 107.72}, "sites": [["K", "2a", 0, 0, 0], ["K", "4g", 0, 0.3228, 0], ["Bi", "4h", 0, 0.1653, 0.5], ["Cr", "2d", 0, 0.5, 0.5], ["Se", "4i", 0.2704, 0, 0.7048], ["Se", "8j", 0.2166, 0.3502, 0.7011]], "relaxed_in": "r²SCAN+rVV10", "starting_structure": "a calculated one from the Alexandria database"}, "values": {"magnetic_order": "antiferromagnetic", "kind_of_order_is_decided_in_this_method": false, "net_moment_μB_per_formula_unit": 0.0, "site_moments_μB": {"Cr": [2.97, -2.97], "Se1": [0.04, -0.04], "Se2": [0.04, -0.04]}, "with_spin_orbit": {"sizes_of_spin_moments_μB": {"Cr": 2.96}}, "without_it_on_the_same_k_points": {"sizes_of_spin_moments_μB": {"Cr": 2.97}}, "list_of_orders": [{"order": "the ground state's order (spins opposed in 2/3 of the Cr–Cr pairs at 7.15 Å and none at 7.90 Å)", "energy_meV_per_magnetic_atom": -0.5}, {"order": "spins opposed in 2/3 of the Cr–Cr pairs at 7.15 Å and all at 7.90 Å", "energy_meV_per_magnetic_atom": -0.4}, {"order": "spins opposed in none of the Cr–Cr pairs at 7.15 Å and all at 7.90 Å", "energy_meV_per_magnetic_atom": 0.0}, {"order": "parallel spins", "energy_meV_per_magnetic_atom": 0}]}, "ground_state": {"method": "r²SCAN+rVV10", "program": "dft", "energy_above_hull_meV_per_atom": 35}, "notes_on_the_results": {"notes": ["By their coarse meshes of k-points, the list's energies can be several meV off.", "The magnetic order is undecided, since the lowest states are too close to rank with confidence. One of them has a net moment of 3.0 μB per formula unit, and the values are for another. Spins are opposed in 2/3 of the Cr–Cr pairs at 7.15 Å and in none at 7.90 Å. The spins form alternating (110) layers, 6.0 Å apart. With its spins parallel, the net moment is 3.00 μB per formula unit, which counts the spin outside the spheres too. The spins lie 7.2 Å or more apart and hardly couple, so they would be paramagnetic at all but the lowest temperatures.", "This is the lowest state found from seven collinear starts. The list's distances and energies, per Cr, are from rougher runs with fewer k-points, on the structure relaxed from parallel spins. With the full k-points, and relaxed only where that promised a gain, this state lies 0.4 meV per Cr below parallel spins. Relaxing this order promised next to no gain, so its structure is the one to which the parallel start relaxed. The gap depends on the order: in r²SCAN+rVV10 and on the same k-points, another state, with a net moment of 3.0 μB per formula unit, has a gap that is 0.10 eV narrower. The list leaves out the state without moments, which lies at +2665.", "The ground state's band edges weren't searched for again with spin–orbit coupling, so its gap with that may be too wide."]}}